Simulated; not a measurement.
{"formula": "MgTe", "space_group": "I4/m", "property": "band gap under pressure", "method": {"name": "r²SCAN+rVV10, from cells of slightly less and more volume with the shape and atoms relaxed, at 0 K", "program": "dft", "known_error": "In our tests of r²SCAN on nine mostly stiff crystals without moments, the gap's dE/d ln V was on average 1.0 eV from the measured one and its dE/dP 7 meV per GPa, though a soft crystal's error per GPa can be many times that."}, "notes": ["The slopes leave out spin–orbit coupling, which can change them.", "The remaining notes are on the crystal's structure and ground state.", "The gap in r²SCAN+rVV10 is typically 20 to 30% too narrow, by our tests.", "With spin–orbit coupling a gap in r²SCAN+rVV10 is usually too narrow, so it needn't be nearer the real one than the gap without."], "caution": "Some of these results are doubtful; see the notes after them.", "structure": {"cell": {"a": 11.714, "c": 4.55}, "sites": [["Mg", "8h", 0.1337, 0.2948, 0], ["Te", "8h", 0.1007, 0.7234, 0]], "relaxed_in": "r²SCAN+rVV10", "starting_structure": "a calculated one from the Alexandria database"}, "values": {"gap_slope_with_pressure_meV_per_GPa": 120, "gap_slope_with_log_volume_eV": -3.15, "least_direct_gap_slope_with_log_volume_eV": -3.15, "hydrostatic_bulk_modulus_GPa": 26.1}, "ground_state": {"method": "r²SCAN+rVV10", "program": "dft", "energy_above_hull_meV_per_atom": 111, "band_gap_eV": 3.04, "band_gap_with_spin_orbit_eV": 2.88, "magnetic_order": "none"}, "notes_on_the_results": {"notes": ["With 2% less and more volume (steps of 0.02 in ln V), and the shape and atoms relaxed, the pressure changes by +0.53 and −0.51 GPa, which is a bulk modulus of 26.1 GPa. Each 1% of volume changes a by 0.28% and c by 0.45%.", "The r²SCAN+rVV10 gap changes by +63 meV when squeezed and by −63 meV when stretched, so dE/d ln V is −3.15 eV and dE/dP is 120.5 meV per GPa.", "The gap stays direct, so the least direct gap has nearly the same slope.", "In this method a strain lowers the structure's energy, so it is mechanically unstable, and these results are for it with its symmetry kept.", "The remaining notes are on the crystal's structure and ground state.", "The crystal lies 111 meV per atom above another structure of this formula, a measured one (COD 1538744) in space group P6_3mc."]}, "run_times": {"this_property": ["r²SCAN+rVV10 relaxation in a fixed cell, 5 runs (8 atoms, 160 k-points): from 4 s (1 step) to 14 s (4 steps) on 16 vCPUs, summing to 44 s.", "r²SCAN+rVV10 single point with band energies, 3 runs (8 atoms, 45 k-points, bands at 38 k-points): 6 s each on 4 vCPUs (AMD EPYC), summing to 18 s.", "Together these used 13 vCPU-minutes."]}}